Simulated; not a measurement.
{"formula": "AgAlTeS", "space_group": "Cc", "property": "band gap", "method": {"name": "HSE06, without phonons or spin–orbit coupling, but for the values that name the coupling", "program": "dft", "known_error": "In our tests on 80 compounds of Cu or Ag, HSE06 missed the measured gap by 0.35 eV on average, and was usually too narrow."}, "notes": ["The change that spin–orbit coupling makes to the gap is from HSE06 made self-consistent with it."], "structure": {"cell": {"a": 8.503, "b": 8.535, "c": 6.848, "beta": 125.71}, "sites": [["Ag", "4a", 0, 0.1505, 0], ["Al", "4a", 0.0387, 0.3913, 0.498], ["Te", "4a", 0.1625, 0.1333, 0.746], ["S", "4a", 0.1348, 0.3997, 0.2505]], "relaxed_in": "r²SCAN+rVV10", "starting_structure": "a calculated one from the Open Quantum Materials Database"}, "values": {"band_gap_eV": 2.43, "gap_type": "direct", "valence_top_at": "Γ", "conduction_bottom_at": "Γ", "least_direct_gap_eV": 2.43, "band_gap_with_spin_orbit_eV": 2.37, "least_direct_gap_with_spin_orbit_eV": 2.37}, "ground_state": {"method": "r²SCAN+rVV10", "program": "dft", "energy_above_hull_meV_per_atom": 61, "band_gap_eV": 1.94, "band_gap_with_spin_orbit_eV": 1.9, "magnetic_order": "none"}, "run_times": {"this_property": ["HSE06 single point with band energies (8 atoms, 48 k-points, bands at 2 k-points): 21 s on 16 vCPUs (AMD EPYC).", "HSE06 single point (8 atoms, 16 k-points): 7 s on 16 vCPUs (AMD EPYC).", "HSE06+SOC single point (8 atoms, 16 k-points): 28 s on 16 vCPUs (AMD EPYC).", "Together these used 15 vCPU-minutes."]}}